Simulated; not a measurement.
{"formula": "SrCo3(P2O7)2", "space_group": "P2_1/c", "property": "lattice thermal conductivity", "of": {"temperature_K": 300}, "method": {"name": "the phonons' Boltzmann equation with three-phonon, four-phonon and isotope scattering but none by spins, and wave-like tunnelling between branches, on forces from r²SCAN+U", "program": "The DFT code, phono3py 4.13 and FourPhonon 1.3, with our own scripts for the force constants", "known_error": "In our test of r²SCAN near 300 K on 44 crystals that are bonded in three dimensions, it lay typically 13% above single crystals' measured values and 50% above polycrystals', and one in ten was off by a factor of 2. None of those was a metal or a magnet, or held hydrogen."}, "notes": ["The conductivity is a mean over directions, for the perfect lattice as it is at 0 K, whether or not that survives to this temperature.", "The force constants were fitted to the forces in 70 randomly displaced supercells, with Born charges found by perturbation theory with PBEsol+U, on the crystal as relaxed in that, with a U of 3.32 eV on Co.", "The forces are those of the antiferromagnetic state that was calculated, at 0 K. Heat that the spins carry is left out, and so is their scattering of phonons. That scattering would lower the lattice's part, above all where the spins are disordered. In our test at 300 K, MnF₂, MnO and MnTe, and NiO and Fe₂O₃ with a U, came out at 0.7 to 1.4 times their measured conductivities, but Cr₂O₃ at 3.4 times.", "The strongest bonds set the cubic forces' share, which says little of a loosely held atom.", "The carriers' medians are weighted by the heat that each mode carries, and that of the free path needn't be the product of the other two. These medians follow whichever modes still carry the heat, so more scattering can raise them.", "Branches are counted from the lowest at each wavevector.", "The phonons' mesh has 125 wavevectors, and a listed mode's share of the heat is that of all its equivalent wavevectors together. The modes nearest Γ also stand for the longer waves that the mesh misses, so their shares, and those of the lowest frequencies, depend on the mesh.", "Tunnelling between branches is in the conductivity, and is left out of the shares of the heat and of the medians.", "An element's sites are numbered in the order in which the structure lists them.", "The heat capacity and the diffusivity too are the vibrations' alone.", "Wavevectors q are in the reciprocal axes of the conventional cell.", "The remaining notes are on the crystal's structure and ground state.", "In our tests on oxides, the gap in r²SCAN with a U missed measured ones by 0.5 eV on average, and was about as often too wide as too narrow.", "r²SCAN+U can choose the wrong magnetic order, or give one to a crystal that really has none."], "caution": "Some of these results are doubtful; see the notes after them.", "values": {"conductivity_W_per_m_K": 2.9, "conductivity_by_axis_W_per_m_K": {"a": 2.9, "b": 2.7, "c": 3.1}, "isotopically_pure_conductivity_W_per_m_K": 2.9, "conductivity_in_100_nm_grains_W_per_m_K": 2.3, "conductivity_by_axis_within_one_100_nm_grain_W_per_m_K": {"a": 2.3, "b": 2.1, "c": 2.4}, "frequency_below_which_heat_is_carried_in_100_nm_grains_cm-1": {"50%": 67, "90%": 193}, "percent_of_heat_by_the_lowest_three_branches_in_100_nm_grains": 65, "lattice_thermal_diffusivity_mm2_per_s": 1.2, "isochoric_heat_capacity_MJ_per_m3_K": 2.37, "heat_carriers": {"median_free_path_nm": 27, "median_speed_km_per_s": 3.2, "median_lifetime_ps": 7.4, "percent_of_heat_capacity_that_carries_half_the_heat": 0.56}, "frequency_below_which_heat_is_carried_cm-1": {"50%": 60, "90%": 164}, "percent_of_heat_by_frequency_cm-1": {"0 to 50": 30, "50 to 75": 36, "75 to 100": 12, "100 to 125": 6, "125 to 150": 4, "150 to 175": 3, "175 to 200": 2, "200 to 225": 2, "225 to 250": 1, "over 250": 4}, "percent_of_heat_by_branch": {"1": 23, "2": 27, "3": 23, "4": 2, "5": 2, "6": 2, "7 to 132": 22}, "modes_that_carry_the_most_heat": [{"branch": 3, "at": "q = (0, 0, 1/5)", "equivalent_wavevectors": 2, "frequency_cm-1": 54, "speed_km_per_s": 6.9, "lifetime_ps": 15, "percent_of_heat": 5.7}, {"branch": 1, "at": "q = (0, 1/5, 1/5)", "equivalent_wavevectors": 4, "frequency_cm-1": 40, "speed_km_per_s": 3.3, "lifetime_ps": 19, "percent_of_heat": 3.4}, {"branch": 3, "at": "q = (1/5, 0, −1/5)", "equivalent_wavevectors": 2, "frequency_cm-1": 61, "speed_km_per_s": 5.8, "lifetime_ps": 9.4, "percent_of_heat": 3.3}, {"branch": 2, "at": "q = (0, 1/5, 0)", "equivalent_wavevectors": 2, "frequency_cm-1": 33, "speed_km_per_s": 3.7, "lifetime_ps": 20, "percent_of_heat": 2.8}, {"branch": 2, "at": "q = (1/5, 0, −1/5)", "equivalent_wavevectors": 2, "frequency_cm-1": 36, "speed_km_per_s": 3.6, "lifetime_ps": 22, "percent_of_heat": 2.8}, {"branch": 3, "at": "q = (1/5, 1/5, −1/5)", "equivalent_wavevectors": 4, "frequency_cm-1": 78, "speed_km_per_s": 4.8, "lifetime_ps": 7.4, "percent_of_heat": 2.8}, {"branch": 3, "at": "q = (0, 1/5, 0)", "equivalent_wavevectors": 2, "frequency_cm-1": 50, "speed_km_per_s": 5.5, "lifetime_ps": 9.0, "percent_of_heat": 2.8}, {"branch": 3, "at": "q = (1/5, 0, 0)", "equivalent_wavevectors": 2, "frequency_cm-1": 58, "speed_km_per_s": 5.6, "lifetime_ps": 8.3, "percent_of_heat": 2.6}], "heat_capacity_weighted_anharmonic_linewidth_percent_of_frequency": 2.0, "cubic_forces_at_classical_thermal_displacements_percent_of_harmonic": 13, "four_phonon_percent_of_heat_carrying_phonons_scattering": 6, "tunnelling_percent_of_conductivity": 16}, "structure": {"cell": {"a": 7.483, "b": 7.739, "c": 9.539, "beta": 112.11}, "sites": [["Sr", "2a", 0, 0, 0], ["Co", "2b", 0.5, 0, 0], ["Co", "4e", 0.3137, 0.1257, 0.4731], ["P", "4e", 0.1037, 0.0571, 0.7022], ["P", "4e", 0.3889, 0.704, 0.1941], ["O", "4e", 0.098, 0.5164, 0.8051], ["O", "4e", 0.122, 0.1784, 0.5843], ["O", "4e", 0.1832, 0.629, 0.179], ["O", "4e", 0.2295, 0.1161, 0.8642], ["O", "4e", 0.3438, 0.6242, 0.6125], ["O", "4e", 0.4735, 0.5776, 0.1134], ["O", "4e", 0.5003, 0.711, 0.3646]], "relaxed_in": "r²SCAN+U (U = 2.3 eV on Co)", "starting_structure": "a measured one from the Crystallography Open Database"}, "ground_state": {"method": "r²SCAN+U", "program": "dft", "energy_above_hull_meV_per_atom": 0, "magnetic_order": "antiferromagnetic"}, "notes_on_the_results": {"notes": ["Those differ slightly, which adds to the error of any difference between the runs, and can by itself fail a check.", "The conductivity would be 5% higher without four-phonon scattering, and unchanged in the relaxation-time approximation.", "Our own correction for the longest sound waves, which phono3py's mesh samples poorly, gives 17% of the conductivity.", "The grains' walls are taken to scatter every phonon. The conductivity in grains includes 0.46 W/(m K) of tunnelling, which was calculated again with the walls' scattering added to the modes' widths. The values by axis within one grain include tunnelling.", "Tunnelling isn't calculated again for the mean values without four-phonon scattering and with one isotope of each element, but is held at 0.45 W/(m K).", "By the fitted force constants, the lowest optical mode at Γ is 82 cm⁻¹, with 66% of its kinetic energy on Sr, 15% on O and 12% on Co; and the lowest mode of the waves that double the cell, at q = (0, 0, 1/2), is 61 cm⁻¹, moving the atoms mostly along b, with 33% of its kinetic energy on O, 25% on Co (18% on Co2), 25% on Sr and 17% on P. A mode can be low because its atoms are heavy, so these shares needn't show which atom is held most loosely.", "A separate calculation of its harmonic spectrum, by frozen waves, found no imaginary mode at its own wavevectors."]}, "run_times": {"this_property": ["Drawing of randomly displaced supercells: 6 s on 4 vCPUs (AMD EPYC).", "r²SCAN+U single point, 61 runs (spin-polarised): from 97 s (220 atoms, 1 k-point) to 20 min (220 atoms, 6 k-points) on 16 vCPUs, summing to 6.6 h.", "r²SCAN+U single point, with its SCF unconverged, 12 runs (spin-polarised): from 14 min (132 atoms, 4 k-points) to 5.0 h (220 atoms, 6 k-points) on 16 vCPUs (AMD EPYC), summing to 19 h.", "r²SCAN+U single point, 12 runs (spin-polarised): from 35 min (132 atoms, 4 k-points) to 3.3 h (220 atoms, 4 k-points) on 32 vCPUs, summing to 17 h.", "r²SCAN+U single point (220 atoms, 4 k-points, spin-polarised): 1.7 h on 16 vCPUs (AMD EPYC).", "PBEsol+U single point, 3 runs (44 atoms, spin-polarised): from 23 s (3×3×3 k-mesh) to 2.0 min (80 k-points) on 16 vCPUs (AMD EPYC), summing to 3.5 min.", "PBEsol+U search for the lowest filling of the orbitals (44 atoms, 6 k-points, spin-polarised, light settings): 3.6 min on 4 vCPUs (AMD EPYC).", "PBEsol+U relaxation (44 atoms, 3×3×3 k-mesh, spin-polarised, 7 steps): 79 s on 16 vCPUs (AMD EPYC).", "PBEsol+U single point with band energies, 3 runs (44 atoms, 80 k-points, spin-polarised): from 59 s (bands at 17 k-points) to 2.5 min (bands at 116 k-points) on 16 vCPUs (AMD EPYC), summing to 5.9 min.", "PBEsol+U DFPT permittivity and Born charges with their ground state (44 atoms, 30 k-points, spin-polarised): 26 min on 16 vCPUs (AMD EPYC).", "phono3py and FourPhonon, phonon Boltzmann transport with three-phonon scattering and randomly sampled four-phonon processes, after a fit of force constants to given forces (44 atoms, 125 three-phonon q-points): 25 min on 16 vCPUs (AMD EPYC).", "Together these used 1003 vCPU-hours."]}}